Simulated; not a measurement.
{"formula": "Pd5AgP", "space_group": "P4/mmm", "property": "electric field gradients and quadrupole couplings", "method": {"name": "r²SCAN", "program": "dft", "known_error": "In our tests on 74 crystals, 83 quadrupole couplings of various elements lay typically 10% from the measured ones, and within 25% four times in five, though small ones can be far off."}, "notes": ["The gradients are for atoms at rest. Vzz is the tensor's principal value of largest size. A site's number counts its element's sites in the structure's order."], "caution": "Some of these results are doubtful; see the notes after them.", "structure": {"cell": {"a": 3.927, "c": 6.932}, "sites": [["Pd", "1a", 0, 0, 0], ["Pd", "4i", 0, 0.5, 0.2995], ["Ag", "1c", 0.5, 0.5, 0], ["P", "1b", 0, 0, 0.5]], "relaxed_in": "r²SCAN", "starting_structure": "a calculated one from the Materials Project"}, "values": {"sites": {"Pd1": {"Vzz_1e21_V_per_m2": null}, "Pd2": {"Vzz_1e21_V_per_m2": null}, "Ag": {"Vzz_1e21_V_per_m2": 0.66, "asymmetry": 0.0, "Vzz_axis": "along c"}, "P": {"Vzz_1e21_V_per_m2": 0.46, "asymmetry": 0.0}}}, "ground_state": {"method": "r²SCAN", "program": "dft", "energy_above_hull_meV_per_atom": 6, "magnetic_order": "none"}, "notes_on_the_results": {"notes": ["In 10²¹ V/m², Vzz comes out as −0.33 (asymmetry 0.00) at Pd1 and +2.8 (asymmetry 0.94) at Pd2. That isn't given as a value, since it's what is left of large parts that cancel, on which our codes have disagreed.", "At Ag, a coarser mesh of k-points changes the gradient by 7%.", "By Löwdin's projections, Ag's d orbitals hold 9.84 electrons, and dxy + dx²−y² − (dxz + dyz)/2 − dz² is 0.00, with z along the axis of Vzz. These counts move charge from anions to cations, so they compare only between sites with like neighbours, and to about 0.03 electron. A positive imbalance makes Vzz more positive, but uneven p orbitals, which aren't counted, often outweigh it.", "At P, a coarser mesh of k-points may change the gradient by up to a quarter, or by 0.04 × 10²¹ V/m² where it is small.", "Where the asymmetry is near 1, Vzz's sign and axis say little."]}, "run_times": {"this_property": ["r²SCAN single point with electric field gradients (7 atoms, 3,600 k-points): 6 s on 16 vCPUs (AMD EPYC).", "r²SCAN single point with electric field gradients (7 atoms, 1,728 k-points): 12 s on 4 vCPUs (AMD EPYC).", "r²SCAN single point (7 atoms, 810 k-points): 24 s on 4 vCPUs (AMD EPYC).", "Together these used 4.0 vCPU-minutes."]}}